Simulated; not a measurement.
{"formula": "Na2In2TeS6", "space_group": "C2/m", "property": "refractive index and optical absorption", "method": {"name": "r²SCAN by independent particles, moved to HSE06's gap, without excitons, local fields, phonons or spin–orbit coupling", "program": "dft", "known_error": "In our tests on 54 crystals with direct gaps over 1.2 eV, it missed the refractive index measured below the gap by 3% on average, while Abbe numbers were about a quarter too high, and absorption near the edge was often only half the measured."}, "notes": ["If p, d or f levels of Te form a band edge, spin–orbit coupling mixes them, which can brighten a weak or forbidden transition, though not one that parity forbids.", "The onsets share the error of HSE06's gap. In our tests on 150 semiconductors to which it gave 1 to 4 eV, HSE06 missed the measured gap by 0.3 eV on average, and was up to about 1 eV too narrow in ionic ones.", "Coordinates of k are in the reciprocal axes of the conventional cell.", "The remaining notes are on the crystal's structure and ground state.", "The gap in r²SCAN is typically 20 to 30% too narrow, by our tests."], "caution": "Some of these results are doubtful; see the notes after them.", "values": {"refractive_index_at_long_wavelengths": 2.75, "electronic_permittivity": 7.57, "refractive_index_at_589_nm": 3.15, "refractive_index_at_589_nm_by_polarisation": {"nearly perpendicular to the ab plane": 2.86, "at 5° from a": 3.23, "along b": 3.33}, "birefringence_at_long_wavelengths": 0.289, "birefringence_at_589_nm": 0.472, "abbe_number": null, "onset_of_direct_absorption_at_1_per_μm_eV": 2.64, "onset_above_band_gap_eV": 0.48, "onset_of_direct_absorption_at_10_per_μm_eV": 2.71, "direct_absorption_at_589_nm_per_μm": 0, "efficiency_of_an_ideal_solar_cell_0.5_μm_thick_by_direct_absorption_percent": 7.7}, "structure": {"cell": {"a": 6.607, "b": 11.413, "c": 7.135, "beta": 107.73}, "sites": [["Na", "4g", 0, 0.164, 0], ["In", "4h", 0, 0.3322, 0.5], ["Te", "2c", 0, 0, 0.5], ["S", "4i", 0.2659, 0, 0.2826], ["S", "8j", 0.2368, 0.1694, 0.7194]], "relaxed_in": "r²SCAN", "starting_structure": "a calculated one from the Alexandria database"}, "ground_state": {"method": "r²SCAN", "program": "dft", "energy_above_hull_meV_per_atom": 32, "magnetic_order": "none"}, "notes_on_the_results": {"notes": ["Every transition is moved up by 0.35 eV, which makes the least direct gap 2.64 eV, as in HSE06. The band gap in HSE06 is 2.16 eV, and without phonons nothing is absorbed between the two.", "The transition across r²SCAN's least direct gap, at the zone-boundary point k = (0, 0, 0.5), is weak: its Kane energy 2|p|²/m is 0.59 eV, as a mean over polarisations. The first transition at that point whose mean Kane energy is 1 eV or more lies 0.49 eV higher. But absorption is strong just above that gap, so the transition across the least direct gap doesn't describe the edge.", "The polarisations' onsets lie close together: their spread, from where one reaches 1 per μm to where all do, is 0.05 eV.", "Up to 10 eV, the mean ε₂, smoothed by 0.1 eV, has peaks of 9.8 at 3.4 eV, 12 at 4.6 eV and 7.9 at 7.0 eV.", "The mean index rises by 0.5979 from 656 to 486 nm, for an Abbe number of 3.6, which doesn't count, since the crystal absorbs at or near those wavelengths.", "Sunlight (AM1.5G) offers 11.4 mA/cm² above the band gap of 2.16 eV, of which a film 500 nm thick on a mirror, with no reflection at its front, absorbs 4.6 by direct transitions. With only the radiative loss of a perfect absorber with that gap, a film's efficiency would be 7.7%. With so indirect a gap a real film also absorbs with a phonon's help, as silicon does, and could be far more efficient.", "Spin–orbit coupling, which is left out, narrows the least direct gap by 0.14 eV, and may move the onsets by as much."]}, "run_times": {"this_property": ["HSE06 single point with band energies (11 atoms, 36 k-points, bands at 10 k-points): 18 s on 16 vCPUs (Intel Xeon).", "r²SCAN single point with independent-particle optics (11 atoms, 84 k-points, 96 bands, k·p interpolation between the k-points): 47 s on 4 vCPUs (AMD EPYC).", "r²SCAN single point with independent-particle optics (11 atoms, 84 k-points, 1 k-point for the optics, 20 empty bands): 17 s on 4 vCPUs (AMD EPYC).", "Together these used 9.1 vCPU-minutes."]}}